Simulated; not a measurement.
{"formula": "C8H5NO8U", "space_group": "C2/c", "property": "refractive index and optical absorption", "method": {"name": "r²SCAN+rVV10 by independent particles, moved to HSE06's gap, without excitons, local fields, phonons or spin–orbit coupling", "program": "dft", "known_error": "In our tests on 54 crystals with direct gaps over 1.2 eV, it missed the refractive index measured below the gap by 3% on average, while Abbe numbers were about a quarter too high, and absorption near the edge was often only half the measured."}, "notes": ["The onsets share the error of HSE06's gap.", "The remaining notes are on the crystal's structure and ground state.", "Where empty 5f levels set the gap, that in r²SCAN+rVV10 can be far narrower than a hybrid functional's, and we haven't tested it against measurement.", "With spin–orbit coupling a gap in r²SCAN+rVV10 is usually too narrow, so it needn't be nearer the real one than the gap without."], "caution": "Some of these results are doubtful; see the notes after them.", "values": {"refractive_index_at_long_wavelengths": 1.75, "electronic_permittivity": 3.05, "refractive_index_at_589_nm": 1.78, "refractive_index_at_589_nm_by_polarisation": {"at 15° from c": 1.64, "along b": 1.82, "at 31° from a": 1.86}, "birefringence_at_long_wavelengths": 0.194, "birefringence_at_589_nm": 0.218, "abbe_number": 31, "onset_of_direct_absorption_at_1_per_μm_eV": 4.26, "onset_above_band_gap_eV": 0.02, "onset_of_direct_absorption_at_10_per_μm_eV": 5.01, "direct_absorption_at_589_nm_per_μm": 0, "efficiency_of_an_ideal_solar_cell_0.5_μm_thick_by_direct_absorption_percent": 0.0}, "structure": {"cell": {"a": 10.338, "b": 11.804, "c": 8.694, "beta": 106.49}, "sites": [["N", "4e", 0, 0.0277, 0.25], ["H", "4e", 0, 0.9405, 0.25], ["H", "8f", 0.2068, 0.0292, 0.3532], ["H", "8f", 0.215, 0.2432, 0.3531], ["U", "4e", 0, 0.6258, 0.25], ["C", "4e", 0, 0.2574, 0.25], ["C", "4e", 0, 0.3843, 0.25], ["C", "8f", 0.1183, 0.0817, 0.308], ["C", "8f", 0.1205, 0.1985, 0.3082], ["C", "8f", 0.2219, 0.1921, 0.9691], ["O", "8f", 0.0711, 0.3658, 0.5868], ["O", "8f", 0.1101, 0.4362, 0.2713], ["O", "8f", 0.1184, 0.192, 0.8509], ["O", "8f", 0.2171, 0.392, 0.9579]], "relaxed_in": "r²SCAN+rVV10", "starting_structure": "a measured one from the Crystallography Open Database"}, "ground_state": {"method": "r²SCAN+rVV10", "program": "dft", "energy_above_hull_meV_per_atom": 162, "magnetic_order": "none"}, "notes_on_the_results": {"notes": ["Every transition is moved up by 1.69 eV, which makes the least direct gap 4.24 eV, as in HSE06. That is also its band gap.", "The transition across r²SCAN+rVV10's least direct gap, at Γ, is weak: its Kane energy 2|p|²/m is 0.09 eV, as a mean over polarisations. That is summed over the 3 transitions within about 0.03 eV of the lowest. The first transition at that point whose mean Kane energy is 1 eV or more lies 1.87 eV higher.", "Some polarisation reaches 1 per μm at 4.24 eV, and at 4.67 eV all of them do, a spread of 0.43 eV. The first polarisation lies at 43° from a and the last at 19° from c, 83° apart.", "Up to 11 eV, the mean ε₂, smoothed by 0.1 eV, has 6 peaks, of which the lowest in energy and the most prominent are 2.8 at 6.1 eV, 3.2 at 6.8 eV, 2.4 at 9.0 eV and 1.8 at 9.8 eV.", "Local fields would lower the index and the absorption most for light polarised perpendicular to its chains. With an empty 5f shell, the real absorption can begin far under HSE06's gap. UO₃'s begins about 1 eV under it (Wei et al., Chem. Sci. 16, 6744, 2025), and uranyl salts absorb from 2.5 eV (Skrodzki et al., Sci. Rep. 8, 11629, 2018), though our HSE06 gives UO₂F₂ a gap of 5.0 eV. If p, d or f levels of uranium form a band edge, spin–orbit coupling mixes them, which can brighten a weak or forbidden transition, though not one that parity forbids, and can shrink the spread between polarisations. r²SCAN+rVV10 misplaces the f levels of uranium, so the transitions from or to them are unreliable.", "Spin–orbit coupling, which is left out, narrows the least direct gap by 0.20 eV, and may move the onsets by as much.", "A uranyl group also absorbs light from about 2.5 eV (Skrodzki et al., 2018, Sci. Rep. 8, 11629), by an excitation within the group, which a band gap leaves out.", "The remaining notes are on the crystal's structure and ground state.", "Its volume ends 6% smaller than in the measured structure from which it began. The calculation leaves out thermal and zero-point expansion."]}, "run_times": {"this_property": ["HSE06 single point with band energies (46 atoms, 18 k-points, bands at 4 k-points): 3.9 min on 16 vCPUs (AMD EPYC).", "r²SCAN+rVV10 single point with independent-particle optics, 2 runs (46 atoms, 45 k-points): 38 s (1 k-point for the optics, 91 empty bands) and 4.6 min (143 empty bands, k·p interpolation between the k-points) on 16 vCPUs (AMD EPYC).", "Together these used 2.4 vCPU-hours."]}}